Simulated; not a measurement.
{"subject": "A step of wet etching: the Si–Ge bond of SiH₂(GeH₃)–GeH₃, attacked in water by HO₂⁻, as an oxidant, with no further water molecules", "context": "The cluster is a free molecule that stands for one site of SiGe, with no lattice to hold it. The etchant is met in the SC-1 clean. Clusters and etchants are crossed systematically, so this needn't be a workable etch, and one step's rate isn't a film's etch rate.", "cluster_smiles": "[GeH3][SiH2:1][GeH3:2]", "etchant_smiles": "[O-:3][OH:4]", "numbered_atoms": "1 is the centre, 2 leaves it, and 3 or an atom like it attacks, and parts from 4. Protons on N, O, S and halogens are free to move, so the names are of the starting forms.", "total_charge": -1, "method": {"search": "A learned potential (OrbMol-v2), with a correction for the solvent that we fitted to DFT, searched at random for the complexes, intermediates and saddles, with protons passing directly or by way of the other molecules. It kept only paths on which the named etchant breaks the named bond, though a water may bind the centre too, and which leave the cluster's other bonds whole. So an attack by another of the molecules, on another bond or on a capping group may be faster. Most of that search ran on a quicker network that we taught to copy the potential, which then refined the lowest. All structures are closed shells, so no path by way of radicals, or of the solid's own electrons and holes, was searched.", "structures_and_vibrations": "B3LYP-D4 in PySCF, in a C-PCM continuum of water with SMD's radii (but at least 2 Å for metals), then converged the lowest candidates, followed each saddle downhill to both its ends by relaxations in short steps, and gave the vibrations, by differences of its forces. Its basis is def2-SVP on H to F, and def2-TZVP on heavier atoms without the main groups' f functions, with diffuse functions on N, chalcogens and halogens. Every structure, vibration and energy here is from DFT or beyond. ", "energies": "Final energies are single points by PySCF, in the def2-TZVPD basis with density fitting, in SMD's continuum of water at 25 °C, with SMD18's radii for Br and I and at least 2 Å for each metal. Elements past Kr have def2's scalar-relativistic core potentials, and there is no other relativity, no spin–orbit coupling and no counterpoise correction. The second continuum is C-PCM, with 1.2 times the van der Waals radii (1.32 Å for H, and at least 2.4 Å for metals) and no surface tensions. The values in a vacuum are on the same structures. There most ions with two or more negative charges don't bind their last electrons, which only the basis holds in. CCSD(T) is a composite estimate of its basis limit in a vacuum, with ωB97M-V's solvation energy added: Hartree–Fock in quadruple zeta, MP2's correlation extrapolated from triple and quadruple zeta (both by PySCF), and Psi4's DLPNO-CCSD(T) less its local MP2 in triple zeta, with its normal cut-offs, but for a tight one on pairs and looser ones on triples. The bases are jun-cc-pV(n+d)Z for H, B to F and Al to Cl, cc-pwCVnZ for the d block, and aug-cc-pwCVnZ less its highest diffuse shell for the heavier p block, with core potentials from Cu on. The d block's outer cores and the heavier p block's d shells are correlated, and other cores are frozen. On 14 small reactions of ours, the local approximation was 0.014 eV (0.6% of their mean size) from canonical CCSD(T) on average, and at most 0.04 eV (3%), and bound every complex a little too weakly.", "charges_and_bond_orders": "Charges, Wiberg's bond orders (both in intrinsic atomic orbitals) and frontier levels are ωB97M-V's in SMD. Atoms are numbered by their lines in that point's own structure, and angles are in degrees.", "free_energies": "A free energy adds to each method's energy the zero-point and thermal terms of a rigid rotor and harmonic oscillator, with Grimme's free-rotor entropy for soft modes, at 1 mol/L. Each state is the lowest arrangement that was found for it, with no symmetry number or entropy of conformers, so values are for one bond. Changes of conformer and of hydrogen bonds, the moves of protons away from an intermediate's centre or within the reactants' and products' complexes, and a metal's uptake of water are all taken to be fast.", "barriers_and_rates": "The barrier is the largest rise in free energy along the path, from the separate reactants, their complex, or any intermediate that is reached before that rise's top. B3LYP-D4, with estimated thermal terms, judges which minima off the path are so reached. But where such a minimum seemed deep enough to raise the barrier, and its way in lay within about 30 kJ/mol of that top, ωB97M-V at 25 °C settles it for all methods. Every method's barrier is along the path that is lowest by ωB97M-V, which needn't be its own lowest. Rates are Eyring's, with no tunnelling or recrossing. The continuum is that of pure water at 25 °C at every temperature, which is a rough stand-in for a hot or concentrated bath, and its own entropy is counted in the energy. Bringing molecules together costs a gas's entropy here, so a barrier from the separate reactants probably grows too fast with temperature, by roughly 15 kJ/mol in 100 K, and these rates give no reliable activation energy."}, "known_errors": "These calculations missed their check against measurements, in every method. On 31 measured rates of molecules in water, ωB97M-V's barriers are 13 kJ/mol (17%) off on average, which is over a hundredfold in rate. It orders 49 of 53 clearly different pairs of molecules' rates rightly, but its differences are about as far off as the measured ones are large. Against 19 etch rates of Si, Ge and their compounds, each taken as one site's barrier, it's 27 kJ/mol (30%) off, and orders only 16 of 21 clear pairs rightly, so it doesn't predict selectivities. Its 22 activation energies are 30 kJ/mol (51%) too low on average. No molecule tested an oxidation, fluoride's attack on Si, or any bond of Si or Ge but Si–O, and nothing tested HfO₂, ZrO₂, a low-k film or any III–V compound but AlN. For bonds of Ge, ωB97M-V rightly makes SiGe slower than Si in TMAH, but with a barrier 40 kJ/mol (46%) too high. That of Ge in H₂O₂ is 57 (83%) too high, which wrongly makes it slower than Si there, though it really etches far faster. The continuum alone hydrates a small ion too weakly, so with few waters the separate reactants lie too high, by tens of kJ/mol where there are none, and the levels above them are too low. The barrier can still be much higher, with so little water to carry a proton or hydrate the group that leaves. In our oxidations by peroxides, ωB97M-V is on average 14 kJ/mol (about 12% of the barrier) above CCSD(T) at 100 highest saddles whose O–O is over 1.7 Å, by up to 49, but on average level with it at 292 shorter ones. So a barrier with a long O–O is probably too high, and its choice between two mechanisms with unlike O–O lengths is unreliable. The products' complex is the lowest oxidised form that was found, which may lie further steps beyond the last saddle. In our own tests, three new searches in place of the one, with an earlier and less thorough way of following them up, moved 102 barriers by 4 kJ/mol (6%) on average, 13 of them by over 10, and by at most 26. Converging and vibrating the structures again in a triple-zeta basis on every atom moved 21 smaller cases' barriers by 1.2 kJ/mol (1.4%) on average, and by at most 4. The forces leave out the grid's response. Adding it, on a finer grid, moved 34 structures' free energies by 0.3 kJ/mol on average (0.4% of a typical barrier), and by at most 3.", "separate_reactants": {"about": "The zero of every level is the cluster alone at 1 mol/L, and the etchant together with its waters at 1 mol/L, each in the continuum.", "cluster": {"centre": "Si2", "centre's_charge": 0.28, "centre's_neighbours": [{"atoms": "Si2–Ge3", "group": "GeH₃, which leaves", "length_ang": 2.39, "bond_order": 1.0, "charge": 0.23}, {"atoms": "Si2–Ge1", "group": "GeH₃", "length_ang": 2.391, "bond_order": 1.0, "charge": 0.23, "angle_from_the_leaving_atom": 111}, {"atoms": "Si2–H7", "group": "H", "length_ang": 1.488, "bond_order": 0.96, "charge": -0.12, "angle_from_the_leaving_atom": 110}, {"atoms": "Si2–H8", "group": "H", "length_ang": 1.488, "bond_order": 0.96, "charge": -0.12, "angle_from_the_leaving_atom": 109}], "highest_filled_eV": -9.557, "lowest_empty_eV": 1.316}, "etchant_with_its_waters": {"molecules": "HO₂⁻", "highest_filled_eV": -8.118}}, "mechanism": "oxidation in several steps", "lowest_path_found": [{"point": "the reactants' complex", "molecules": "Ge₂SiH₈ + HO₂⁻", "free_energy_at_25_C_kJ_per_mol": {"ωB97M-V": 23.2, "PBE0-D3(BJ)": 23.8, "r²SCAN-D4": 22.1, "LC-ωPBE-D3(BJ)": 25.2, "CCSD(T)": 24.2, "ωB97M-V in C-PCM": 29.0}, "energy_without_thermal_terms_by_ωB97M-V_kJ_per_mol": -11.9, "centre": "Si2", "centre's_charge": 0.28, "centre's_neighbours": [{"atoms": "Si2–Ge3", "group": "GeH₃, which leaves", "length_ang": 2.389, "bond_order": 1.0, "charge": 0.23}, {"atoms": "Si2–Ge1", "group": "GeH₃", "length_ang": 2.389, "bond_order": 1.0, "charge": 0.24, "angle_from_the_leaving_atom": 111}, {"atoms": "Si2–H9", "group": "H", "length_ang": 1.487, "bond_order": 0.96, "charge": -0.12, "angle_from_the_leaving_atom": 110}, {"atoms": "Si2–H10", "group": "H", "length_ang": 1.49, "bond_order": 0.95, "charge": -0.12, "angle_from_the_leaving_atom": 109}], "imaginary_modes_counted_as_real_per_cm": ["47i"]}, {"point": "held point 1", "what": "No lower saddle was found for this part, in which Si2–O4 forms. In its place this is the structure relaxed with Si2–O4 held apart, from which DFT falls to the bonded side when it's let go.", "force_left_on_that_bond_eV_per_ang": 0.01, "free_energy_at_25_C_kJ_per_mol": {"ωB97M-V": 27.9, "PBE0-D3(BJ)": 30.7, "r²SCAN-D4": 26.1, "LC-ωPBE-D3(BJ)": 31.9, "CCSD(T)": 31.4, "ωB97M-V in C-PCM": 28.3}, "energy_without_thermal_terms_by_ωB97M-V_kJ_per_mol": -11.3, "centre": "Si2", "centre's_charge": 0.29, "centre's_neighbours": [{"atoms": "Si2–Ge3", "group": "GeH₃, which leaves", "length_ang": 2.389, "bond_order": 1.0, "charge": 0.24}, {"atoms": "Si2–Ge1", "group": "GeH₃", "length_ang": 2.39, "bond_order": 1.0, "charge": 0.23, "angle_from_the_leaving_atom": 111}, {"atoms": "Si2–O4", "group": "O(O)", "length_ang": 3.37, "bond_order": 0, "charge": -0.81, "hydrogen_bonds_accepted": 0, "angle_from_the_leaving_atom": 75}, {"atoms": "Si2–H9", "group": "H", "length_ang": 1.485, "bond_order": 0.96, "charge": -0.12, "angle_from_the_leaving_atom": 111}, {"atoms": "Si2–H10", "group": "H", "length_ang": 1.492, "bond_order": 0.94, "charge": -0.13, "angle_from_the_leaving_atom": 109}]}, {"point": "intermediate 1", "what": "an adduct", "molecules": "Ge₂SiH₉O₂⁻", "free_energy_at_25_C_kJ_per_mol": {"ωB97M-V": -15.0, "PBE0-D3(BJ)": -15.8, "r²SCAN-D4": -25.7, "LC-ωPBE-D3(BJ)": -1.4, "CCSD(T)": -15.8, "ωB97M-V in C-PCM": -48.7}, "energy_without_thermal_terms_by_ωB97M-V_kJ_per_mol": -55.4, "centre": "Si2", "centre's_charge": 0.63, "centre's_neighbours": [{"atoms": "Si2–Ge3", "group": "GeH₃, which leaves", "length_ang": 2.411, "bond_order": 0.9, "charge": 0.15}, {"atoms": "Si2–Ge1", "group": "GeH₃", "length_ang": 2.59, "bond_order": 0.68, "charge": -0.04, "angle_from_the_leaving_atom": 90}, {"atoms": "Si2–O4", "group": "O(O)", "length_ang": 1.832, "bond_order": 0.44, "charge": -0.6, "hydrogen_bonds_accepted": 0, "angle_from_the_leaving_atom": 86}, {"atoms": "Si2–H9", "group": "H", "length_ang": 1.493, "bond_order": 0.89, "charge": -0.18, "angle_from_the_leaving_atom": 122}, {"atoms": "Si2–H10", "group": "H", "length_ang": 1.495, "bond_order": 0.89, "charge": -0.18, "angle_from_the_leaving_atom": 122}]}, {"point": "saddle 1", "what": "Between the two ends of its descents, Ge3–O4 forms, Si2–Ge3 breaks and O4–O5 breaks.", "unstable_mode_per_cm": "423i", "that_mode_mostly_changes": ["O4–O5", "Ge3–O4"], "free_energy_at_25_C_kJ_per_mol": {"ωB97M-V": 18.9, "PBE0-D3(BJ)": 5.1, "r²SCAN-D4": -24.5, "LC-ωPBE-D3(BJ)": 42.3, "CCSD(T)": 5.7, "ωB97M-V in C-PCM": -14.7}, "energy_without_thermal_terms_by_ωB97M-V_kJ_per_mol": -20.2, "centre": "Si2", "centre's_charge": 0.68, "centre's_neighbours": [{"atoms": "Si2–Ge3", "group": "GeH₃, which leaves", "length_ang": 2.584, "bond_order": 0.57, "charge": 0.06}, {"atoms": "Si2–Ge1", "group": "GeH₃", "length_ang": 2.411, "bond_order": 0.92, "charge": 0.14, "angle_from_the_leaving_atom": 94}, {"atoms": "Si2–O4", "group": "O(O)", "length_ang": 1.737, "bond_order": 0.6, "charge": -0.59, "hydrogen_bonds_accepted": 0, "angle_from_the_leaving_atom": 70}, {"atoms": "Si2–H9", "group": "H", "length_ang": 1.503, "bond_order": 0.87, "charge": -0.2, "angle_from_the_leaving_atom": 92}, {"atoms": "Si2–H10", "group": "H", "length_ang": 1.533, "bond_order": 0.77, "charge": -0.25, "angle_from_the_leaving_atom": 163}], "other_changing_bonds": [{"atoms": "Ge3–O4", "length_ang": 2.587, "bond_order": 0.17}, {"atoms": "O4–O5", "length_ang": 1.618, "bond_order": 0.83}]}, {"point": "the products' complex", "molecules": "GeSiH₅O⁻ + GeH₄O", "free_energy_at_25_C_kJ_per_mol": {"ωB97M-V": -427.3, "PBE0-D3(BJ)": -412.2, "r²SCAN-D4": -429.1, "LC-ωPBE-D3(BJ)": -419.4, "CCSD(T)": -434.6, "ωB97M-V in C-PCM": -447.3}, "energy_without_thermal_terms_by_ωB97M-V_kJ_per_mol": -473.1, "centre": "Si2", "centre's_charge": 0.93, "centre's_neighbours": [{"atoms": "Si2–Ge3", "group": "GeH₃(O), which leaves", "length_ang": 4.324, "bond_order": 0, "charge": 0.81}, {"atoms": "Si2–Ge1", "group": "GeH₃", "length_ang": 2.411, "bond_order": 0.9, "charge": 0.1}, {"atoms": "Si2–O4", "group": "O", "length_ang": 1.6, "bond_order": 0.98, "charge": -1.15, "hydrogen_bonds_accepted": 1}, {"atoms": "Si2–H9", "group": "H", "length_ang": 1.503, "bond_order": 0.86, "charge": -0.21}, {"atoms": "Si2–H10", "group": "H", "length_ang": 1.503, "bond_order": 0.85, "charge": -0.23}]}], "barrier": {"at_25_C_kJ_per_mol": {"ωB97M-V": 34.0, "PBE0-D3(BJ)": 30.7, "r²SCAN-D4": 26.1, "LC-ωPBE-D3(BJ)": 43.7, "CCSD(T)": 31.4, "ωB97M-V in C-PCM": 34.0}, "range_over_the_methods_kJ_per_mol": 17.6, "that_range_as_percent_of_ωB97M-V's_barrier": 52, "by_ωB97M-V_it_runs": "from intermediate 1 to saddle 1", "its_parts_by_ωB97M-V_kJ_per_mol": {"energy_in_a_vacuum": 29.8, "the_continuum": 5.4, "zero_point_energy": -3.6, "thermal_enthalpy": -1.7, "minus_T_times_entropy": 4.0}, "the_same_rise_by_the_structures'_B3LYP-D4_kJ_per_mol": 16.7}, "rates": [{"celsius": 25, "barrier_by_ωB97M-V_kJ_per_mol": 34.0, "log10_of_the_rate_per_second_with_1_mol_per_L_of_etchant": {"ωB97M-V": 6.8, "PBE0-D3(BJ)": 7.4, "r²SCAN-D4": 8.2, "LC-ωPBE-D3(BJ)": 5.1, "CCSD(T)": 7.3, "ωB97M-V in C-PCM": 6.8}}, {"celsius": 80, "barrier_by_ωB97M-V_kJ_per_mol": 34.8, "log10_of_the_rate_per_second_with_1_mol_per_L_of_etchant": {"ωB97M-V": 7.7, "PBE0-D3(BJ)": 7.3, "r²SCAN-D4": 8.0, "LC-ωPBE-D3(BJ)": 5.5, "CCSD(T)": 7.2, "ωB97M-V in C-PCM": 7.7}}], "another_path": {"mechanism": "oxidation in several steps", "points": ["the reactants' complex", "held point 1", "intermediate 1", {"point": "held point 2", "what": "No lower saddle was found for this part, in which Si2–Ge3 breaks. In its place this is the structure relaxed with Si2–Ge3 held apart, from which DFT falls to the bonded side when it's let go.", "force_left_on_that_bond_eV_per_ang": 0.14, "free_energy_at_25_C_kJ_per_mol": {"ωB97M-V": 2.6, "PBE0-D3(BJ)": 13.3, "r²SCAN-D4": 2.8, "LC-ωPBE-D3(BJ)": 28.3, "CCSD(T)": 5.9, "ωB97M-V in C-PCM": -28.7}, "energy_without_thermal_terms_by_ωB97M-V_kJ_per_mol": -33.5, "centre": "Si2", "centre's_charge": 0.83, "centre's_neighbours": [{"atoms": "Si2–Ge3", "group": "GeH₃, which leaves", "length_ang": 3.905, "bond_order": 0.08, "charge": -0.44}, {"atoms": "Si2–Ge1", "group": "GeH₃", "length_ang": 2.39, "bond_order": 0.97, "charge": 0.21, "angle_from_the_leaving_atom": 71}, {"atoms": "Si2–O4", "group": "O(O)", "length_ang": 1.712, "bond_order": 0.66, "charge": -0.55, "hydrogen_bonds_accepted": 0, "angle_from_the_leaving_atom": 172}, {"atoms": "Si2–H9", "group": "H", "length_ang": 1.481, "bond_order": 0.92, "charge": -0.16, "angle_from_the_leaving_atom": 75}, {"atoms": "Si2–H10", "group": "H", "length_ang": 1.481, "bond_order": 0.92, "charge": -0.16, "angle_from_the_leaving_atom": 78}]}, {"point": "intermediate 2", "what": "an intermediate with the bond broken and a new group on the centre", "molecules": "GeSiH₆O₂ + GeH₃⁻", "free_energy_at_25_C_kJ_per_mol": {"ωB97M-V": -8.1, "PBE0-D3(BJ)": -1.6, "r²SCAN-D4": -13.6, "LC-ωPBE-D3(BJ)": 14.0, "CCSD(T)": -6.0, "ωB97M-V in C-PCM": -42.7}, "energy_without_thermal_terms_by_ωB97M-V_kJ_per_mol": -45.8, "centre": "Si2", "centre's_charge": 0.88, "centre's_neighbours": [{"atoms": "Si2–Ge3", "group": "GeH₃, which leaves", "length_ang": 4.63, "bond_order": 0, "charge": -0.38}, {"atoms": "Si2–Ge1", "group": "GeH₃", "length_ang": 2.389, "bond_order": 0.97, "charge": 0.18, "angle_from_the_leaving_atom": 62}, {"atoms": "Si2–O5", "group": "O(O)", "length_ang": 1.696, "bond_order": 0.69, "charge": -0.57, "hydrogen_bonds_accepted": 0, "angle_from_the_leaving_atom": 51}, {"atoms": "Si2–H9", "group": "H", "length_ang": 1.484, "bond_order": 0.93, "charge": -0.15, "angle_from_the_leaving_atom": 122}, {"atoms": "Si2–H10", "group": "H", "length_ang": 1.485, "bond_order": 0.92, "charge": -0.17, "angle_from_the_leaving_atom": 126}]}, {"point": "saddle 2", "what": "Between the two ends of its descents, Ge3–O5 forms and O4–O5 breaks.", "unstable_mode_per_cm": "458i", "that_mode_mostly_changes": ["O4–O5", "Ge3–O5"], "free_energy_at_25_C_kJ_per_mol": {"ωB97M-V": 29.9, "PBE0-D3(BJ)": 26.5, "r²SCAN-D4": -5.9, "LC-ωPBE-D3(BJ)": 67.0, "CCSD(T)": 22.0, "ωB97M-V in C-PCM": -3.0}, "energy_without_thermal_terms_by_ωB97M-V_kJ_per_mol": 2.1, "centre": "Si2", "centre's_charge": 0.89, "centre's_neighbours": [{"atoms": "Si2–Ge3", "group": "GeH₃, which leaves", "length_ang": 5.224, "bond_order": 0, "charge": -0.35}, {"atoms": "Si2–Ge1", "group": "GeH₃", "length_ang": 2.393, "bond_order": 0.96, "charge": 0.2, "angle_from_the_leaving_atom": 155}, {"atoms": "Si2–O4", "group": "O(O)", "length_ang": 1.67, "bond_order": 0.73, "charge": -0.63, "hydrogen_bonds_accepted": 0, "angle_from_the_leaving_atom": 53}, {"atoms": "Si2–H9", "group": "H", "length_ang": 1.486, "bond_order": 0.91, "charge": -0.17, "angle_from_the_leaving_atom": 73}, {"atoms": "Si2–H10", "group": "H", "length_ang": 1.486, "bond_order": 0.91, "charge": -0.17, "angle_from_the_leaving_atom": 89}], "other_changing_bonds": [{"atoms": "Ge3–O5", "length_ang": 2.892, "bond_order": 0.15}, {"atoms": "O4–O5", "length_ang": 1.613, "bond_order": 0.86}], "other_imaginary_modes_counted_as_real_per_cm": ["64i"]}, "the products' complex"], "barrier_at_25_C_kJ_per_mol": {"ωB97M-V": 45.0, "PBE0-D3(BJ)": 42.3, "r²SCAN-D4": 28.5, "LC-ωPBE-D3(BJ)": 68.4, "CCSD(T)": 37.8, "ωB97M-V in C-PCM": 45.7}}, "net_reaction": {"about": "That bond's reaction with the neutral reagent, between separate molecules in the continuum with no explicit water, each at 1 mol/L but for water, which is pure. The path's own products may differ from these, as by taking up water. Against eight measured equilibria, ωB97M-V's net reactions are 28 kJ/mol (109%) too favourable for the four in which HF replaces a borate's OH, and 6 (47%) off on average for the rest.", "smiles": "OO + [GeH3][SiH2][GeH3] >> O + [GeH3][O][SiH2][GeH3]", "free_energy_at_25_C_kJ_per_mol": {"ωB97M-V": -418.2, "PBE0-D3(BJ)": -396.6, "r²SCAN-D4": -407.6, "LC-ωPBE-D3(BJ)": -411.7, "CCSD(T)": -424.5, "ωB97M-V in C-PCM": -415.4}, "energy_without_thermal_terms_by_ωB97M-V_kJ_per_mol": -431.8}, "starts_in_the_search": 13302, "doubts": ["Some of these results are doubtful; see the notes after them."], "series": ["Si–GeH₃, with H or GeH₃ on the centre, in which what changes is the number of GeH₃ groups on the centre", "Si(GeH₃)–GeH₃, with H or OH on the centre, in which what changes is the number of OH groups on the centre", "Si(GeH₃)–GeH₃, with H or F on the centre, in which what changes is the number of F groups on the centre", "MH₂ with two M′H₃ groups, one of which leaves, in which what changes is the elements M and M′", "SiH₂(GeH₃)–GeH₃ with each etchant"], "structures_ang": {"the separate cluster": ["Ge -1.961 -0.333 0.190", "Si 0.163 0.576 0.803", "Ge 1.845 -0.081 -0.761", "H -2.370 0.162 -1.212", "H -1.897 -1.874 0.157", "H -3.062 0.081 1.189", "H 0.534 0.108 2.167", "H 0.075 2.062 0.844", "H 1.973 -1.617 -0.805", "H 3.225 0.506 -0.394", "H 1.476 0.410 -2.177"], "the reactants' complex": ["Ge 0.430 -1.893 -0.638", "Si 0.154 0.355 -1.398", "Ge 0.883 1.917 0.256", "O -2.753 0.114 1.289", "O -1.913 -0.378 2.409", "H 1.924 -2.190 -0.394", "H -0.318 -2.138 0.689", "H -0.099 -2.908 -1.673", "H -1.267 0.604 -1.755", "H 0.969 0.543 -2.630", "H 0.160 1.693 1.598", "H 2.400 1.756 0.495", "H 0.625 3.370 -0.199", "H -1.194 -0.846 1.952"], "held point 1": ["Ge -0.124 -2.075 0.163", "Si 1.300 -0.207 0.604", "Ge 0.852 1.599 -0.894", "O -1.799 0.828 1.429", "O -2.789 0.861 0.324", "H -1.345 -1.662 -0.681", "H -0.637 -2.716 1.471", "H 0.634 -3.169 -0.625", "H 1.162 0.238 2.015", "H 2.719 -0.631 0.425", "H 1.857 1.602 -2.069", "H 0.954 2.968 -0.187", "H -0.559 1.486 -1.509", "H -2.226 0.878 -0.467"], "intermediate 1": ["Ge 0.851 -0.789 1.892", "Si 0.012 0.669 -0.077", "Ge -0.981 -1.280 -1.092", "O -0.620 1.596 -1.525", "O -0.271 3.019 -1.433", "H -0.195 -1.543 2.794", "H 1.630 0.042 2.982", "H 1.884 -1.945 1.615", "H -0.727 1.505 0.916", "H 1.431 1.070 -0.327", "H -1.990 -1.920 -0.105", "H 0.111 -2.355 -1.325", "H -1.732 -1.123 -2.441", "H 0.597 3.052 -1.874"], "saddle 1": ["Ge -1.705 -0.591 1.041", "Si 0.603 -0.049 0.599", "Ge 0.033 1.503 -1.386", "O 1.486 -0.557 -0.807", "O 2.444 -1.850 -0.630", "H -2.193 -1.739 0.118", "H -2.694 0.579 0.805", "H -1.955 -1.090 2.491", "H 0.962 1.126 1.466", "H 1.226 -1.151 1.463", "H 1.183 2.275 -2.108", "H -0.870 2.651 -0.816", "H -0.817 0.916 -2.556", "H 2.298 -2.023 0.321"], "the products' complex": ["Ge 1.942 0.459 -0.111", "Si 0.099 2.005 -0.273", "Ge -1.481 -1.932 0.567", "O -1.201 1.362 -0.950", "O -1.254 -1.221 -1.078", "H 1.671 -0.736 0.838", "H 3.238 1.130 0.419", "H 2.322 -0.170 -1.476", "H 0.650 3.190 -1.016", "H -0.117 2.507 1.126", "H -1.235 -0.836 1.621", "H -2.922 -2.474 0.665", "H -0.465 -3.081 0.701", "H -1.245 -0.202 -1.034"], "held point 2": ["Ge 1.247 1.198 -0.159", "Si 0.255 -0.598 1.066", "Ge -1.595 -0.227 -2.354", "O 1.155 -0.546 2.521", "O 0.695 -1.618 3.399", "H 1.946 0.674 -1.426", "H 0.187 2.239 -0.562", "H 2.306 1.905 0.719", "H -1.171 -0.400 1.415", "H 0.450 -1.938 0.465", "H -2.546 1.067 -2.307", "H -0.655 0.379 -3.507", "H -2.540 -1.017 -3.388", "H 0.265 -1.117 4.117"], "intermediate 2": ["Ge 0.630 1.654 -0.637", "Si 2.155 0.114 0.366", "Ge -2.272 -1.163 -0.084", "O 0.401 -1.073 1.780", "O 1.422 -1.359 0.778", "H 1.430 2.870 -1.157", "H -0.101 1.008 -1.829", "H -0.414 2.160 0.375", "H 3.203 -0.334 -0.584", "H 2.784 0.697 1.578", "H -3.076 0.185 -0.374", "H -3.571 -2.057 0.183", "H -2.126 -1.576 -1.620", "H -0.463 -1.125 1.225"], "saddle 2": ["Ge -2.093 2.977 -0.321", "Si -1.183 0.831 0.218", "Ge 2.365 -3.001 0.062", "O 0.463 1.000 -0.010", "O 1.095 -0.426 0.403", "H -3.629 2.949 -0.167", "H -1.762 3.371 -1.774", "H -1.534 4.066 0.617", "H -1.737 -0.225 -0.669", "H -1.489 0.462 1.625", "H 2.106 -3.855 1.379", "H 2.080 -4.172 -0.980", "H 3.953 -3.128 0.063", "H 1.366 -0.849 -0.447"]}, "notes_on_the_results": {"doubts": ["Another path's highest level is nearly as low, and its barrier differs by over 10 kJ/mol. Which of the two is taken is uncertain."]}, "run_times": ["search by a learned potential (OrbMol-v2) plus a model of solvation, 3 runs (11 to 14 atoms): 15 to 1,098 s each on 16 vCPUs (AMD EPYC, Intel Xeon).", "convergence of saddles, with the descents to their ends, by B3LYP-D4 in C-PCM water, in PySCF, 4 runs (14 atoms): 529 to 1,363 s each on 4 vCPUs (Intel Xeon).", "relaxation of the lowest candidates by B3LYP-D4 in C-PCM water, in PySCF, 9 runs (3 to 14 atoms): 15 to 449 s each on 4 vCPUs (AMD EPYC, Intel Xeon).", "vibrations by B3LYP-D4 in C-PCM water, in PySCF, 8 runs (14 atoms): 123 to 208 s each on 16 vCPUs (AMD EPYC, Intel Xeon).", "vibrations by B3LYP-D4 in C-PCM water, in PySCF, 5 runs (3 to 12 atoms): 7 to 320 s each on 4 vCPUs (AMD EPYC).", "search by a learned potential (OrbMol-v2) plus a model of solvation, 3 runs (3 to 4 atoms): 10 to 60 s each on 4 vCPUs (AMD EPYC).", "def2-TZVPD single points in PySCF, in four functionals in SMD water, and in ωB97M-V also in C-PCM and a vacuum, 13 runs (3 to 14 atoms): 17 to 316 s each on 4 vCPUs (AMD EPYC, Intel Xeon)."]}